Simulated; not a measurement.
{"formula": "SrCo2(AsO4)2", "space_group": "P-1", "property": "surface energy and band edges", "of": {"face": "(0 0 1)", "termination": "Sr, with 2 O at 0.53 Å beneath it as cut"}, "method": {"name": "r²SCAN+U (U = 2.3 eV on Co) on a slab", "program": "dft", "known_error": "Magnets with a gap are untested, and on ten faces of other crystals ionisation energies were on average 0.8 eV too low in r²SCAN and 0.4 eV off in HSE06, and up to 1.7 and 1.1 too low. No slab in those tests had a U."}, "notes": ["The slab was started in the crystal's magnetic order, and no other was tried at the face.", "The band edges are the crystal's own, and leave out the face's states in the gap.", "The moments are sizes, for each element's outermost atoms, however deep those lie. Each is within a sphere whose radius is about 0.4 of its atom's shortest bond, so a change in that bond at the face changes the value by that alone.", "The cut breaks 15.3 Sr–O (2.53 to 2.64 Å) bonds per nm², for the two new faces together.", "The slab is bare and stoichiometric. A learned potential (PET-OMat) chose its cut and starting positions, from which r²SCAN+U relaxed it, with its middle held. A reconstruction may have been missed.", "The remaining notes are on the crystal's structure and ground state.", "In our tests on oxides, the gap in r²SCAN with a U missed measured ones by 0.5 eV on average, and was about as often too wide as too narrow.", "r²SCAN+U can choose the wrong magnetic order, or give one to a crystal that really has none."], "caution": "Some of these results are doubtful; see the notes after them.", "values": {"surface_energy_J_per_m2": 0.74, "ionisation_energy_eV": 4.94, "electron_affinity_eV": 1.77, "gap_at_face_eV": 3.01, "filled_surface_states_above_valence_top_eV": 0.16, "tensile_surface_stress_averaged_over_directions_N_per_m": 0.0, "outer_atoms_move_out_from_slab_middle_A": {"Sr": -0.32}, "moment_within_spheres_of_topmost_atoms_μB": {"Co": 2.51}, "their_moment_within_spheres_in_the_crystal_μB": {"Co": 2.57}}, "structure": {"cell": {"a": 5.676, "b": 7.008, "c": 9.482, "alpha": 106.72, "beta": 106.86, "gamma": 98.77}, "sites": [["Sr", "2i", 0.1946, 0.2433, 0.4495], ["Co", "2i", 0.0835, 0.8011, 0.9427], ["Co", "2i", 0.3322, 0.2411, 0.8515], ["As", "2i", 0.1585, 0.6815, 0.2605], ["As", "2i", 0.4566, 0.7766, 0.7972], ["O", "2i", 0.0397, 0.319, 0.9148], ["O", "2i", 0.0526, 0.8416, 0.3841], ["O", "2i", 0.1009, 0.4418, 0.2642], ["O", "2i", 0.2487, 0.9309, 0.8078], ["O", "2i", 0.2383, 0.0757, 0.1341], ["O", "2i", 0.3802, 0.6282, 0.6108], ["O", "2i", 0.4134, 0.657, 0.9252], ["O", "2i", 0.4721, 0.7703, 0.2956]], "relaxed_in": "r²SCAN+U (U = 2.3 eV on Co)", "starting_structure": "a calculated one from the Materials Project", "slab": {"atoms": 156, "thickness_A": 25.5, "surface_cell": {"a": 7.01, "b": 11.35, "gamma": 81.2}}}, "ground_state": {"method": "r²SCAN+U", "program": "dft", "energy_above_hull_meV_per_atom": 0, "magnetic_order": "antiferromagnetic"}, "notes_on_the_results": {"notes": ["A calculation of the band edges in HSE06 failed.", "In the slab's middle, the orbitals that have a U started from the crystal's own filling. Near its faces they went on from a thinner slab's, which had started from that too. The free atoms were slightly shaken. Some or all of the outer Co ions ended in another filling than the crystal's. The outer ions' other fillings weren't searched, and one may lie lower."]}, "run_times": {"this_property": ["The learned potential PET-OMat, first guess at the structure, which DFT may not use (52 atoms): 24 s on 4 vCPUs (AMD EPYC).", "The learned potential PET-OMat, screening and relaxations of candidate slabs, 6 runs: from 7 s (at most 96 atoms) to 18 min (at most 200 atoms, 12 faces) on 16 vCPUs, summing to 27 min.", "r²SCAN+U relaxation in a fixed cell, 7 runs (spin-polarised): from 65 s (52 atoms, 18 k-points, 6 steps) to 31 min (156 atoms, 6 k-points, cell with vacuum, 7 steps) on 16 vCPUs, summing to 59 min.", "r²SCAN+U single point, 8 runs (spin-polarised): from 29 s (52 atoms, 24 k-points) to 3.0 min (104 atoms, 6 k-points, cell with vacuum) on 16 vCPUs, summing to 13 min.", "r²SCAN+U single point with band energies, 2 runs (spin-polarised): 17 s (52 atoms, 12 k-points, bands at 1 k-point) and 7.5 min (156 atoms, 6 k-points, bands at 17 k-points, cell with vacuum) on 16 vCPUs.", "HSE06 single point with band energies (52 atoms, 12 k-points, bands at 2 k-points, spin-polarised): 2.9 min on 32 vCPUs (AMD EPYC).", "HSE06 single point, out of memory (104 atoms, 4 k-points, spin-polarised, cell with vacuum): 89 s on 16 vCPUs (Intel Xeon).", "Together these used 30 vCPU-hours.", "These runs were for 3 cuts of its faces together."]}}